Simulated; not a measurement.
{"material": "amorphous SiO₂/largely crystalline HfO₂ with an oxide layer of 50% Ho and 50% Tl", "family": "dipole layers between amorphous silica and largely crystalline hafnia", "design": {"dopant": "Ho", "codopant": "Tl", "share": 50}, "added_cations_1e14_per_cm2": {"Ho": 3.63, "Tl": 3.63}, "method": "Learned potentials made this structure. NEP89 quenched the two films, and PET-MAD relaxed them, and then, with every mass set to 25 u, melted the middle of the stack at 5000 K, held it at 3200 K for 4.5 ps, cooled it to 1400 K in 9 ps and then to 100 K, and relaxed it. r²SCAN in our DFT code at 500 eV (PAW, Γ point, dipole correction) then relaxed it for up to 12 steps, towards 0.12 eV/Å. Atoms tagged 0 stayed where the potentials put them, and those tagged 2 moved as one body. The undoped stacks' and crystalline oxides' values were calculated beforehand in our DFT code, with the same PAW files. A threshold shift is the vacuum step of a blank, which is the same stack with a layer of HfO₂, less this stack's. The learned potential is poor for open 4f shells, so it melted Y in place of Ho, and only the DFT relaxation tells the two apart. There Ho is trivalent, with its 4f electrons held in the core, so their levels are left out of the gap.", "check_against_measurements": "This method missed its check: for six elements, differences between mean shifts were 0.32 V off, where 0.25 was allowed and predicting no change gives 0.44. That supports a large change's direction, and not its size. The other quantities are unchecked. No measured shift was compared for Ho. No measured shift was compared for Tl.", "limits": "There is no silicon channel, gate metal or fixed charge, and the layer was put at the interface by hand. The potentials have no explicit long-range electrostatics. PET-MAD's energies favour large dipoles more than r²SCAN's do, so it probably exaggerates differences between layers. The slab's free faces can set its gap. The melt's height is fixed by an assumed volume for each oxide, which the added thickness mostly repeats.", "note": "This is one small glass. Its step scatters from glass to glass by 0.6 to 1.2 V, depending on the layer, so only the mean of many is a prediction. A state's shares are as our DFT code divides it among the atoms, and another division would give other shares.", "caution": "Some of these results are doubtful; see the notes after them.", "zero_of_the_shifts": "The blank only adds HfO₂ to HfO₂, which should shift nothing, yet its vacuum step lies 0.26 ± 0.05 V from that of the stack with no layer, for an unknown cause. So the zero of these shifts is unsure by about that much, and those from the blank were mostly more negative than the measured ones.", "threshold_shift_of_all_cells_V": {"mean": -0.807, "standard_error": 0.076, "cells": 126, "mean_from_the_stack_with_no_layer": -0.536}, "r2SCAN": {"vacuum_step_hafnia_less_silica_eV": -1.039, "slab_gap_eV": 3.534, "highest_filled_state_shares": {"Si": 0.01, "O": 0.56, "Hf": 0.02, "Tl": 0.4, "Ho": 0.01}, "lowest_empty_state_shares": {"Si": 0.02, "O": 0.37, "Hf": 0.1, "Tl": 0.35, "Ho": 0.16}, "threshold_shift_V": -1.363, "largest_force_left_eV_per_angstrom": 0.067, "dopants": {"Ho": {"effective_coordination_number": 4.7, "oxygen_bond_angstrom": 2.232, "share_of_its_oxygens_on_Si": 0.43, "share_of_its_oxygens_on_Hf": 0.5}, "Tl": {"effective_coordination_number": 3.95, "oxygen_bond_angstrom": 2.649, "share_of_its_oxygens_on_Si": 0.38, "share_of_its_oxygens_on_Hf": 0.56}}, "Si_O_Si_bridges": 45, "oxygens_on_one_Si": 6, "O_O_bonds": 0}, "structure_from_the_learned_potentials": {"cell_angstrom": [10.5, 10.5, 29.0], "elements": "Si O O O O O Si Si Si O O Si O O O O Si O Si O O Si Si O O O Si O O Si O O Si Si O Si O Si O O Si Si Si O O O O O Si O O O O O O O O O Si O O O Si O Si O Si O O O Si O Hf Hf Hf O O O O O O O O O O O O Hf Hf Hf O O Hf Hf Hf O Hf Hf O Hf Hf O O O O O Hf O O O Hf Hf O Hf O O O Hf O Hf O O O O O O O O Hf O O O O O O Hf Hf Hf O Hf O O O O O Tl Tl O Tl Ho O Tl Ho O O Ho O Ho O O", "tags": "1110001011101001010110000001010001111000110010010101001010110110100101012222112221122111111211222121212111221111211122122111122222122121222111221111111111111111", "positions_angstrom": [[9.764, 8.104, 12.147], [8.848, 5.432, 9.872], [5.948, 9.332, 10.37], [1.648, 9.165, 5.563], [3.771, 7.743, 5.186], [7.476, 1.032, 5.826], [1.379, 2.565, 12.725], [8.667, 5.42, 8.24], [7.232, 8.246, 10.349], [1.653, 1.017, 12.276], [6.724, 4.155, 10.223], [5.131, 8.196, 5.973], [10.347, 9.612, 12.493], [7.151, 5.95, 8.12], [3.136, 3.356, 7.129], [6.61, 6.786, 10.404], [9.757, 3.975, 6.217], [7.849, 7.023, 18.288], [4.71, 3.02, 7.101], [10.377, 3.049, 12.373], [1.864, 4.322, 9.339], [0.182, 9.459, 6.18], [2.316, 7.725, 5.882], [6.136, 0.165, 7.849], [9.752, 8.157, 5.842], [8.655, 4.036, 7.406], [6.038, 0.501, 6.289], [2.143, 9.128, 11.37], [9.465, 2.635, 5.412], [2.629, 4.624, 10.759], [4.958, 1.707, 6.163], [1.26, 6.576, 5.463], [10.224, 6.617, 6.027], [1.938, 7.571, 10.832], [2.351, 3.512, 11.874], [5.327, 3.391, 10.143], [0.284, 7.538, 10.953], [5.891, 5.716, 7.131], [1.317, 1.88, 8.43], [0.708, 3.971, 6.934], [6.806, 10.308, 9.269], [7.492, 5.437, 10.854], [0.189, 0.71, 8.589], [9.818, 6.382, 7.599], [7.825, 2.658, 12.362], [0.458, 9.828, 7.755], [9.933, 0.17, 5.464], [5.387, 2.227, 11.291], [9.016, 1.282, 6.18], [1.663, 2.685, 14.301], [6.062, 6.858, 5.957], [0.231, 0.269, 10.147], [9.345, 1.273, 7.801], [4.539, 5.926, 8.022], [3.212, 7.589, 9.778], [2.402, 7.455, 7.492], [7.347, 0.99, 10.246], [9.585, 5.311, 5.289], [0.962, 10.28, 11.523], [4.202, 4.499, 10.472], [4.741, 8.423, 7.543], [6.635, 0.452, 12.914], [9.088, 2.86, 13.378], [5.104, 2.772, 8.645], [6.826, 1.545, 11.743], [5.697, 9.625, 5.466], [1.774, 3.389, 8.0], [2.248, 6.068, 11.437], [5.662, 4.224, 6.531], [8.278, 8.37, 11.559], [3.788, 7.325, 8.299], [7.876, 9.053, 9.051], [4.38, 4.453, 23.375], [7.88, 9.705, 23.393], [6.129, 1.788, 22.278], [7.88, 0.673, 22.0], [7.747, 9.934, 18.163], [0.865, 10.182, 18.28], [6.131, 8.411, 23.762], [4.381, 3.2, 21.79], [7.883, 8.455, 21.807], [4.333, 7.444, 17.957], [4.457, 10.055, 18.16], [6.127, 5.6, 23.807], [6.126, 0.354, 23.814], [6.121, 9.824, 19.999], [6.099, 2.085, 20.149], [2.632, 6.045, 18.576], [4.439, 8.665, 19.72], [5.99, 6.097, 18.008], [6.029, 7.269, 20.106], [4.38, 0.672, 21.993], [9.818, 6.222, 18.187], [0.866, 3.394, 19.503], [4.379, 9.707, 23.39], [0.879, 0.674, 21.993], [0.879, 4.454, 23.38], [7.896, 3.303, 19.712], [4.382, 8.452, 21.806], [6.162, 0.776, 18.464], [7.878, 4.453, 23.378], [9.574, 6.416, 16.23], [2.629, 0.357, 23.811], [7.874, 2.021, 18.19], [6.015, 0.747, 16.33], [2.689, 7.282, 20.166], [2.631, 7.043, 22.287], [9.626, 3.161, 23.753], [9.43, 4.516, 19.29], [9.54, 9.747, 19.927], [4.384, 3.473, 19.615], [0.875, 8.75, 19.729], [9.632, 8.413, 23.763], [7.808, 8.543, 19.687], [1.022, 7.444, 18.147], [0.861, 2.138, 17.864], [7.88, 5.928, 21.995], [9.629, 1.791, 22.282], [2.71, 0.367, 16.309], [9.631, 7.044, 22.288], [2.631, 5.602, 23.808], [9.526, 0.147, 16.409], [2.691, 9.797, 19.91], [9.718, 7.266, 20.088], [2.542, 2.069, 20.025], [2.631, 3.161, 23.745], [0.875, 3.201, 21.796], [9.631, 0.356, 23.814], [2.63, 1.79, 22.276], [7.879, 3.201, 21.793], [2.607, 4.563, 19.963], [9.629, 5.601, 23.808], [0.881, 5.926, 21.994], [6.318, 4.514, 19.308], [0.88, 8.452, 21.806], [9.49, 0.592, 18.399], [0.88, 9.708, 23.389], [6.13, 7.044, 22.286], [6.128, 3.159, 23.747], [2.66, 0.714, 18.385], [4.203, 4.867, 18.019], [9.334, 1.529, 14.271], [4.381, 5.926, 21.989], [2.63, 8.414, 23.76], [6.468, 5.595, 16.206], [0.884, 5.198, 14.695], [4.798, 3.25, 15.777], [6.383, 8.827, 15.023], [4.916, 9.292, 12.71], [8.004, 6.04, 14.559], [1.03, 4.915, 18.027], [0.437, 8.39, 15.549], [4.648, 9.558, 16.066], [4.382, 2.105, 18.178], [7.632, 5.545, 12.425], [7.673, 0.091, 15.035], [9.708, 2.054, 20.092], [0.764, 1.305, 15.721], [9.02, 4.125, 14.391], [9.668, 7.311, 13.531]]}, "structure_after_r2SCAN": {"cell_angstrom": [10.5, 10.5, 29.0], "elements": "Si O O O O O Si Si Si O O Si O O O O Si O Si O O Si Si O O O Si O O Si O O Si Si O Si O Si O O Si Si Si O O O O O Si O O O O O O O O O Si O O O Si O Si O Si O O O Si O Hf Hf Hf O O O O O O O O O O O O Hf Hf Hf O O Hf Hf Hf O Hf Hf O Hf Hf O O O O O Hf O O O Hf Hf O Hf O O O Hf O Hf O O O O O O O O Hf O O O O O O Hf Hf Hf O Hf O O O O O Tl Tl O Tl Ho O Tl Ho O O Ho O Ho O O", "tags": "1110001011101001010110000001010001111000110010010101001010110110100101012222112221122111111211222121212111221111211122122111122222122121222111221111111111111111", "positions_angstrom": [[9.786, 7.982, 12.004], [8.848, 5.432, 9.862], [5.968, 9.255, 10.261], [1.648, 9.165, 5.563], [3.771, 7.743, 5.186], [7.476, 1.032, 5.826], [1.421, 2.423, 12.634], [8.667, 5.42, 8.24], [7.239, 8.145, 10.233], [1.723, 0.85, 12.273], [6.767, 4.073, 10.152], [5.131, 8.196, 5.973], [10.336, 9.495, 12.414], [7.151, 5.95, 8.12], [3.136, 3.356, 7.129], [6.564, 6.717, 10.367], [9.757, 3.975, 6.217], [7.941, 6.304, 17.876], [4.71, 3.02, 7.101], [10.414, 2.813, 12.222], [1.907, 4.33, 9.32], [0.182, 9.459, 6.18], [2.316, 7.725, 5.882], [6.136, 0.165, 7.849], [9.752, 8.157, 5.842], [8.655, 4.036, 7.406], [6.038, 0.501, 6.289], [2.151, 9.018, 11.365], [9.465, 2.635, 5.412], [2.673, 4.555, 10.748], [4.958, 1.707, 6.163], [1.26, 6.576, 5.463], [10.224, 6.617, 6.027], [1.956, 7.475, 10.802], [2.386, 3.362, 11.77], [5.362, 3.33, 10.144], [0.312, 7.47, 10.792], [5.891, 5.716, 7.131], [1.317, 1.88, 8.43], [0.708, 3.971, 6.934], [6.856, 10.231, 9.2], [7.472, 5.373, 10.808], [0.189, 0.71, 8.589], [9.818, 6.382, 7.599], [7.856, 2.527, 12.27], [0.458, 9.828, 7.755], [9.933, 0.17, 5.464], [5.444, 2.107, 11.225], [9.016, 1.282, 6.18], [1.694, 2.515, 14.205], [6.062, 6.858, 5.957], [0.256, 0.235, 10.134], [9.345, 1.273, 7.801], [4.539, 5.926, 8.022], [3.246, 7.532, 9.787], [2.402, 7.455, 7.492], [7.433, 0.893, 10.156], [9.585, 5.311, 5.289], [0.974, 10.174, 11.483], [4.258, 4.448, 10.519], [4.741, 8.423, 7.543], [6.72, 0.24, 12.738], [9.137, 2.688, 13.276], [5.104, 2.772, 8.645], [6.889, 1.412, 11.649], [5.697, 9.625, 5.466], [1.774, 3.389, 8.0], [2.271, 5.99, 11.434], [5.662, 4.224, 6.531], [8.317, 8.292, 11.403], [3.788, 7.325, 8.299], [7.869, 8.947, 8.923], [4.5, 3.73, 22.873], [8.0, 8.982, 22.891], [6.25, 1.066, 21.776], [8.0, -0.05, 21.499], [7.9, 9.239, 17.648], [1.011, 9.481, 17.788], [6.252, 7.688, 23.26], [4.501, 2.477, 21.288], [8.004, 7.732, 21.306], [4.419, 6.715, 17.512], [4.59, 9.329, 17.627], [6.248, 4.877, 23.306], [6.247, -0.369, 23.312], [6.243, 9.111, 19.482], [6.233, 1.354, 19.657], [2.748, 5.33, 18.098], [4.546, 7.957, 19.222], [6.07, 5.404, 17.633], [6.126, 6.559, 19.625], [4.5, -0.05, 21.491], [9.948, 5.56, 17.76], [0.971, 2.708, 19.019], [4.499, 8.984, 22.888], [1.0, -0.049, 21.492], [1.0, 3.731, 22.879], [8.02, 2.585, 19.216], [4.502, 7.729, 21.305], [6.294, 0.076, 17.976], [7.998, 3.73, 22.877], [9.677, 6.095, 15.902], [2.75, -0.366, 23.309], [8.006, 1.317, 17.681], [6.171, 0.071, 15.852], [2.811, 6.581, 19.686], [2.752, 6.32, 21.786], [9.746, 2.438, 23.252], [9.54, 3.801, 18.813], [9.675, 9.04, 19.424], [4.494, 2.744, 19.126], [1.03, 8.063, 19.247], [9.753, 7.69, 23.262], [7.935, 7.859, 19.19], [1.183, 6.755, 17.694], [0.981, 1.451, 17.391], [8.001, 5.205, 21.493], [9.749, 1.068, 21.78], [2.857, -0.205, 15.805], [9.751, 6.321, 21.787], [2.752, 4.878, 23.306], [9.739, -0.504, 15.894], [2.84, 9.115, 19.413], [9.854, 6.571, 19.603], [2.665, 1.367, 19.518], [2.751, 2.438, 23.244], [0.995, 2.478, 21.294], [9.751, -0.367, 23.313], [2.75, 1.067, 21.775], [7.999, 2.478, 21.291], [2.71, 3.858, 19.483], [9.75, 4.878, 23.306], [1.002, 5.203, 21.492], [6.43, 3.779, 18.853], [1.0, 7.728, 21.305], [9.634, -0.105, 17.911], [1.0, 8.985, 22.887], [6.251, 6.32, 21.785], [6.249, 2.436, 23.246], [2.809, 0.029, 17.878], [4.318, 4.133, 17.556], [9.358, 1.328, 14.131], [4.501, 5.203, 21.488], [2.75, 7.69, 23.259], [6.5, 5.02, 15.802], [0.869, 4.999, 14.378], [5.054, 2.795, 15.253], [6.659, 8.169, 14.605], [4.914, 9.168, 12.426], [7.976, 5.966, 14.416], [1.124, 4.227, 17.543], [0.795, 7.981, 15.297], [4.823, 8.968, 15.548], [4.531, 1.38, 17.7], [7.567, 5.436, 12.363], [7.881, -0.456, 14.632], [9.829, 1.332, 19.592], [0.911, 0.821, 15.282], [9.097, 4.002, 14.186], [9.689, 7.15, 13.339]]}, "notes_on_the_results": {"known_limit": "Where our DFT code holds a lanthanide's 4f shell in the core, it uses pslibrary's PAW files with an added f projector. That projector was set by agreement with VASP, so a repeat in VASP isn't wholly independent. "}, "run_times": ["melt and quench of 2 cells with the learned potential PET-MAD, 64 runs (160 atoms): 2,707 to 10,926 s each on 4 vCPUs (AMD EPYC, Intel Xeon).", "r²SCAN relaxation in our DFT code, 126 runs (160 atoms): 123 to 1,698 s each on 16 vCPUs (AMD EPYC, Intel Xeon).", "HSE06 single point in our DFT code, 4 runs (160 atoms): 469 to 783 s each on 16 vCPUs (AMD EPYC, Intel Xeon)."]}